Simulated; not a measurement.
{"material": "amorphous Hf₄₂Te₅₈ oxide", "nominal_atomic_percent": {"Hf": 14.0, "O": 66.67, "Te": 19.33}, "how_its_cells_were_made": "The learned potential PET-MAD-S 1.6 cooled 6 melts of about 100 atoms (starting temperature 4000 to 4400 K) at 87 to 97 K/ps, with its pressure corrected to DFT's, to 45% of their starting temperature, and then to 300 K in a few ps. VASP, in r²SCAN+rVV10 without spin, then relaxed each glass's atoms and volume at 0 K. Springs kept the hot anions from pairing. So fast a quench leaves more disorder than a real glass has, and the composition may really crystallise or unmix.", "cell": "Number 2 of 6. One cell's values scatter about the glass's.", "atoms_in_the_cell": {"Hf": 14, "O": 66, "Te": 19}, "structure": {"method": "A learned potential's quench, last relaxed in r²SCAN+rVV10 by our DFT code.", "cubic_cell_side_angstrom": 11.588, "positions_angstrom": {"Hf": [[0.91, 7.09, 5.41], [11.18, 6.26, 8.33], [6.55, 9.28, 7.05], [1.62, 3.22, 1.39], [3.46, 9.82, 6.13], [5.27, 8.92, 0.96], [9.87, 4.12, 6.61], [4.67, 3.1, 3.05], [4.96, 0.95, 5.54], [9.18, 9.33, 9.45], [1.01, 9.19, 7.88], [0.27, 6.06, 0.02], [6.43, 5.38, 1.09], [4.15, 3.74, 7.07]], "O": [[11.5, 5.49, 6.26], [3.94, 3.81, 9.03], [2.84, 4.08, 2.87], [2.53, 6.23, 4.53], [4.37, 0.02, 9.29], [2.6, 11.34, 11.43], [1.09, 7.82, 11.31], [5.17, 1.01, 3.38], [7.01, 10.18, 8.89], [8.85, 4.49, 4.94], [3.3, 8.56, 7.93], [5.38, 3.55, 1.18], [8.79, 2.64, 7.43], [6.33, 3.84, 7.06], [2.16, 3.17, 6.91], [5.61, 4.97, 10.71], [0.12, 3.46, 2.94], [11.51, 1.61, 9.93], [7.8, 6.38, 0.03], [4.88, 9.29, 3.07], [3.49, 11.32, 4.9], [11.19, 2.82, 5.74], [5.28, 10.74, 6.73], [10.19, 6.08, 10.23], [7.09, 9.72, 11.59], [3.36, 1.88, 1.85], [1.14, 7.24, 7.5], [7.21, 8.67, 2.17], [4.94, 5.25, 3.17], [9.6, 9.21, 11.45], [8.06, 3.73, 0.61], [6.98, 1.21, 5.94], [6.72, 3.24, 3.58], [4.93, 8.45, 5.61], [1.49, 9.96, 9.8], [8.68, 9.47, 7.24], [9.18, 1.11, 0.21], [0.65, 1.36, 1.59], [7.32, 9.19, 5.06], [9.32, 5.75, 7.71], [1.52, 5.41, 1.43], [9.9, 8.86, 2.56], [5.24, 6.98, 1.09], [0.26, 7.16, 3.46], [2.95, 3.57, 11.41], [0.28, 3.83, 11.39], [4.75, 1.79, 7.34], [7.6, 5.69, 2.8], [11.22, 10.41, 6.98], [1.55, 1.75, 4.33], [3.13, 8.98, 1.03], [1.12, 5.53, 9.66], [4.89, 9.38, 10.56], [9.38, 2.16, 2.72], [1.68, 8.95, 5.76], [9.55, 11.36, 9.44], [5.87, 7.63, 7.97], [4.29, 2.93, 5.08], [10.54, 8.06, 5.64], [5.14, 11.18, 1.13], [11.04, 4.0, 8.52], [2.34, 10.85, 7.63], [4.0, 5.81, 7.07], [10.36, 6.37, 1.32], [8.11, 7.67, 9.35], [10.85, 8.39, 8.81]], "Te": [[9.65, 1.54, 9.96], [11.33, 1.62, 3.23], [4.71, 3.32, 10.74], [3.11, 6.01, 2.74], [9.9, 9.8, 5.82], [1.55, 9.62, 0.27], [6.95, 2.13, 7.59], [8.3, 5.9, 9.88], [7.09, 4.88, 4.43], [0.97, 3.54, 9.58], [3.8, 0.07, 2.35], [10.04, 7.0, 3.02], [4.19, 7.0, 8.51], [8.0, 2.11, 1.48], [6.06, 8.19, 4.03], [2.5, 0.11, 9.46], [5.94, 10.92, 10.31], [8.58, 9.81, 1.35], [1.32, 3.43, 5.22]]}}, "density": {"method": "The volume that VASP's r²SCAN+rVV10 gave after the learned potential's quench.", "known_error": "It was 4% from the measured density (root mean square) in 45 oxide glasses and dense films.", "g_per_cm3": 6.38}, "thermal_conductivity": {"method": "Calculated by the harmonic theory of Allen and Feldman, in r²SCAN+rVV10 without spin, by our plane-wave PAW DFT code. That relaxed the cell's atoms again at its volume, to 0.003 eV/Å, and found its force constants by perturbation theory, at 500 eV and Γ. They were interpolated to 4×4×4 wavevectors, with the long-ranged forces of the Born charges. A mode's diffusivity sums its couplings to the others by the heat flux, and we gave that sum's delta function a Gaussian's standard deviation of 1 meV, which is four spacings of the lower half of the modes. The modes have Bose–Einstein statistics, and the structure is frozen at every temperature. Anharmonicity, the long free paths of sound waves, any electrons' heat and a film's interfaces are left out.", "known_error": "It usually reads low, and it failed its check on films. For about 55 bulk oxide glasses at room temperature, it gave a median 0.8 of the measured value, and 0.65 to 1.1 for eight in ten. About a quarter of those were measured as diffusivities, which we multiplied by our own heat capacities. For 19 oxide and nitride films the median was 0.8 too, but that range was 0.5 to 1.6, and it predicted the changes between one laboratory's films no better than assuming none. In–Zn and In–Ga–Zn oxides read 0.45 to 0.75, and no oxide of Hf or Zr could be checked. Other temperatures are nearly unchecked, and the cold values can be much lower still, as Si₃N₄'s was at 100 K.", "at_300_k_w_per_m_k": 0.451, "along_x_y_and_z_at_300_k_w_per_m_k": [0.49, 0.359, 0.505], "by_temperature_w_per_m_k": {"100 K": 0.245, "150 K": 0.319, "200 K": 0.376, "250 K": 0.419, "300 K": 0.451, "400 K": 0.494, "500 K": 0.518, "600 K": 0.533}}, "dielectric_response": {"method": "Perturbation theory in r²SCAN+rVV10 by our DFT code, on a shifted 2×2×2 mesh, with the ions' part from the harmonic modes at Γ. One soft mode can dominate that part in a cell.", "known_error": "These weren't themselves checked against measurements. In 356 oxide cells both constants were a median 2% above those of a method in VASP, whose static constant erred by about 25% against measured oxides. That one was 1.6 to 1.8 times too high for five of nine films with much La or Zr, and only 0.4 to 0.6 of the four highest measured constants, those of Nb₂O₅, SrTa₂O₆, LaLuO₃ and a bismuth borate.", "electronic_dielectric_constant": 4.02, "static_dielectric_constant": 14.8, "mean_born_charges_e": {"Hf": 5.06, "O": -2.19, "Te": 3.89}}, "run_times": ["r²SCAN+rVV10 relaxation, perturbation theory with a field and Allen–Feldman sums in our DFT code (99 atoms): 1,588 s on 16 vCPUs (AMD EPYC)."]}